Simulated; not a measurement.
{"formula": "ZrH2Se", "space_group": "R3m", "property": "band gap", "method": {"name": "HSE06, without phonons or spin–orbit coupling, but for the values that name the coupling", "program": "dft", "known_error": "In our tests on 27 semiconductors to which it gave under 1 eV, HSE06 missed the measured gap by 0.2 eV on average."}, "notes": ["HSE06's band edges were sought on its k-mesh, at points where the ground state's bands lie at or near their edges, and where its own levels pointed to a narrower gap. So a place that symmetry doesn't fix is usually taken from those bands, and is only rough.", "Coordinates of k are in the reciprocal axes of the conventional cell."], "structure": {"cell": {"a": 3.512, "c": 13.891}, "sites": [["Zr", "3a", 0, 0, 0], ["H", "3a", 0, 0, 0.313], ["H", "3a", 0, 0, 0.6122], ["Se", "3a", 0, 0, 0.7969]], "relaxed_in": "r²SCAN", "starting_structure": "a calculated one from the Alexandria database"}, "values": {"band_gap_eV": 0.91, "gap_type": "indirect", "valence_top_at": "zone-boundary point k = (0, 0, 1.5)", "conduction_bottom_at": "near k = (0.12, 0.12, 1.5)", "least_direct_gap_eV": 1.1, "least_direct_gap_at": "Γ", "band_gap_with_spin_orbit_eV": 0.87}, "ground_state": {"method": "r²SCAN", "program": "dft", "energy_above_hull_meV_per_atom": 0, "band_gap_eV": 0.61, "magnetic_order": "none"}, "notes_on_the_results": {"notes": ["The gap with spin–orbit coupling is HSE06's, less the 0.04 eV that the coupling takes from the gap in r²SCAN on this structure."]}, "run_times": {"this_property": ["HSE06 single point with band energies (4 atoms, 320 k-points, bands at 3 k-points): 12 s on 16 vCPUs (Intel Xeon).", "r²SCAN+SOC single point with band energies (4 atoms, 320 k-points, with a search for the band edges over many further k-points): 9 s on 4 vCPUs (AMD EPYC).", "Together these used 3.8 vCPU-minutes.", "Of these, the runs added for a study of the band edges with spin–orbit coupling (methods run: r²SCAN+SOC) used 36 vCPU-seconds.", "A calculation may also rest on runs that weren't added for it."]}}